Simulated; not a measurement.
{"formula": "MoNi6Rh", "space_group": "Fmmm", "property": "relaxed structure and formation energy", "method": {"name": "r²SCAN", "program": "dft", "known_error": "On magnetic metals in our tests, it missed measured formation enthalpies by 0.08 eV per atom and volumes by 2% on average. Its competing phases and elements may have used any of our builds. Put on one zero, their energies agreed within 0.13 meV per atom in nine of ten, but about one magnetic run in fifty ended in another state."}, "notes": ["A learned potential took the relaxation's first steps, and DFT finished it. No distortion of lower symmetry was looked for, except any that an order of spins or orbitals brings, so the crystal may be unstable against one.", "The hull is built from a list of measured and predicted phases of these elements, in the same method. Most of those were relaxed by a learned potential and then loosely by DFT, which in a few left the potential's cell as it was.", "In our tests the cohesive energies of 22 transition metals missed by 0.4 eV per atom on average, and a compound carries its elements' errors in proportion.", "The states at the Fermi level are averaged over about 0.1 eV.", "A label such as Ni1 counts that element's sites, in the structure's order.", "The formation energy is relative to bcc Mo, ferromagnetic fcc Ni and fcc Rh.", "Our list of phases has no other structure of this formula, so none was compared."], "caution": "Some of these results are doubtful; see the notes after them.", "structure": {"cell": {"a": 5.109, "b": 7.113, "c": 10.092}, "sites": [["Mo", "4a", 0, 0, 0], ["Ni", "8i", 0, 0, 0.2484], ["Ni", "16j", 0.25, 0.25, 0.1289], ["Rh", "4b", 0, 0, 0.5]], "relaxed_in": "r²SCAN", "before_relaxation": {"source": "a calculated one from the Alexandria database", "space_group": "Fmmm", "cell": {"a": 5.185, "b": 7.187, "c": 10.206}, "sites": [["Mo", "4a", 0, 0, 0], ["Ni", "8i", 0, 0, 0.2479], ["Ni", "16j", 0.25, 0.25, 0.1283], ["Rh", "4b", 0, 0, 0.5]]}}, "values": {"formation_energy_eV_per_atom": 0.022, "energy_above_hull_meV_per_atom": 88, "cohesive_energy_eV_per_atom": 4.85, "band_gap_eV": 0.0, "states_at_fermi_level_per_eV_per_atom": 0.9, "unenhanced_sommerfeld_coefficient_mJ_per_K2_per_mol_of_atoms": 2.12, "density_g_per_cm3": 9.98, "volume_Å3_per_atom": 11.46, "magnetic_order": "antiferromagnetic", "kind_of_order_is_decided_in_this_method": false, "net_moment_μB_per_formula_unit": 0.0, "dimensions_of_bonding": 3, "is_polar": false, "nearest_neighbours_Å": {"Ni–Ni": 2.44, "Mo–Ni": 2.51, "Ni–Rh": 2.54}, "neighbours": {"Mo": "10 Ni (2 at 2.51 and 8 at 2.55 Å) and 2 Rh at 2.55 Å [cuboctahedron]", "Ni1": "10 Ni (4 at 2.50, 4 at 2.52 and 2 at 2.55 Å), 1 Mo at 2.51 Å and 1 Rh at 2.54 Å [cuboctahedron]", "Ni2": "8 Ni at 2.44 to 2.60 Å, 2 Mo at 2.55 Å and 2 Rh at 2.55 Å [cuboctahedron]", "Rh": "10 Ni (2 at 2.54 and 8 at 2.55 Å) and 2 Mo at 2.55 Å [cuboctahedron]"}, "lowest_mixture_of_other_formulas": [{"formula": "MoNi2Rh", "space_group": "Pnma", "share_of_atoms": 0.5, "formation_energy_eV_per_atom": -0.133, "structure_is_by_analogy": true}, {"formula": "Ni", "share_of_atoms": 0.5}], "energy_above_that_mixture_meV_per_atom": 88}, "notes_on_the_results": {"notes": ["The magnetic order is undecided, since the lowest states are too close to rank with confidence. Only some starts reach its moments, and DFT often gives such a metal moments that the real one lacks, so this one's may not be real."]}, "run_times": {"relaxation_and_ground_state": ["The learned potential PET-OMat, first guess at the structure, which DFT may not use (8 atoms): 8 s on 4 vCPUs (Intel Xeon).", "r²SCAN single point, 13 runs (8 atoms): from 14 s (384 k-points, light settings) to 65 s (384 k-points, spin-polarised, light settings) on 4 vCPUs (AMD EPYC), summing to 6.4 min.", "r²SCAN single point, 9 runs (16 atoms, spin-polarised): from 12 s to 30 s (both of those: 192 k-points, light settings) on 16 vCPUs (AMD EPYC), summing to 2.8 min.", "r²SCAN relaxation, 2 runs (8 atoms, 432 k-points, spin-polarised, 6 steps): 27 to 30 s each on 16 vCPUs (AMD EPYC).", "r²SCAN single point with band energies (16 atoms, 512 k-points, bands at 222 k-points, spin-polarised): 57 s on 16 vCPUs (AMD EPYC).", "Together these used 1.7 vCPU-hours."]}}